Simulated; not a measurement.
{"property": "how strain changes a hop's barrier", "host": "zircon-type HfSiO4", "formula": "HfSiO4", "defect": "an interstitial vanadium", "symbol": "V_i", "method": "Plane-wave PAW DFT, in a supercell of 180 sites with one k-point away from Γ, Gaussian smearing of 0.01 eV and no symmetry, at 0 K and without vibrations, dispersion or spin–orbit coupling. The starts are the lowest form and the highest saddle of the lowest path for long-range travel that a search with elastic bands had found in r²SCAN, without strain and with an older build. r²SCAN relaxed the atoms to 0.005 eV/Å without strain, and to 0.01 at each strain of the series. The saddle, to twice those forces, came from a minimum-mode search that tested its curvature and order once but not its ends, and was mostly followed by relaxations across that mode and our own Newton steps along it. HSE06 and PBEsol each moved the atoms again, without strain. Each method has its own lattice and elastic constants, and its cutoff's middle is 570 eV in r²SCAN, 510 eV in HSE06 and 510 eV in PBEsol. Each relaxed cell was searched for lower electronic states, with an open shell's net spin held. A strained one starts from the unstrained structure and magnetic order, so another form may come lower under strain. Dipoles come from the stress less the perfect supercell's, averaged over the defect's own symmetry. Charged formation energies have Kumagai and Oba's correction, with r²SCAN's static permittivity and its slope in the strain. Their dipoles take the band edge's own slope, in place of the program's estimated offset. A barrier is a plain difference of energies.", "known_error": "This kind missed its check against measurements. The main methods missed five measured migration volumes, all small, by 93% of their mean size on average. Only one was in a host with a gap, germanium, where r²SCAN has the right sign but over twice the size. No saddle's anisotropy was checked. A migration volume can depend on the supercell's size, mostly in oxides and Ge. In r²SCAN a larger supercell changed 13 of 77 migration volumes by over 10% and 0.5 Å³, with a median of 19% among those. Ten of them were among the 32 in oxides, and two among the five in Ge.", "definitions": "Strain and stress are positive in tension. The conventional cell's a lies along x and its b in the plane of x and y, and tensors are listed as xx, yy, zz, yz, xz and xy. The elastic dipole is minus the formation energy's slope in the strain, with the atoms' chemical potentials fixed. The relaxation volume is that energy's slope in the pressure, where 1 Å³ is 6.24 meV/GPa. It's the crystal's change of volume at a fixed number of sites. An atom's listed neighbours are only its nearest, and may leave out bonds that are over about a tenth longer. A charged defect's values depend on where its electrons go, and have the Fermi level tied to the valence band's top unless they name the conduction band. Where a strain splits either edge, dipoles and slopes take its mean. The barrier is the saddle's energy over the lowest form's, which needn't lie beside it, and leaves out the defect's formation. The migration dipole is the saddle's less the mean over the lowest form's orientations, and a positive migration volume means that pressure raises the barrier. Under biaxial strain the crystal is a film on the named plane with a free face, and under uniaxial stress a bar along the named direction with free sides, both by linear elasticity. Slopes are for the printed orientation under each equivalent plane or direction. The series takes at each sign the one that lowers the energy most, as if the defect could turn, and does so for the form and the saddle separately, so it gives the easiest copy of this hop, which needn't be enough for long-range travel. The barrier's slopes hold only while a strain splits the lowest form's orientations by less than kT.", "notes": ["This charge needn't be the stable one at a given Fermi level.", "Without strain, one such path runs only along one line, or any equivalent one, and the search found none as low that spreads further.", "All the methods share a supercell and k-point that needn't have the host's symmetry. Where an unpaired electron has nearly equal orbitals to choose from, that can pick one or turn the dipole."], "host_crystal": {"space_group": "I4_1/amd", "a_b_c_Å": {"r²SCAN": [6.581, 6.581, 5.971], "HSE06": [6.591, 6.591, 5.958], "PBEsol": [6.582, 6.582, 5.965]}, "volume_per_atom_Å3": {"r²SCAN": 10.78, "HSE06": 10.78, "PBEsol": 10.77}, "bulk_modulus_GPa": {"r²SCAN": 235, "HSE06": 231, "PBEsol": 226}, "elastic_constants_in_r²SCAN_GPa": {"C11": 448, "C12": 69, "C13": 156, "C33": 501, "C44": 117, "C66": 53}, "band_gap_eV": {"r²SCAN": 5.99, "HSE06": 7.24, "PBEsol": 5.37}, "gap_under_pressure_meV_per_GPa": {"r²SCAN": 24.8, "HSE06": 24.6, "PBEsol": 22.8}}, "lowest_form": {"charge": 2, "net_spin_μB": 3, "structure_in_r²SCAN": {"point_group_within_0.04_Å": "2", "in_words": "One V lies between the sites, with 6 O at 1.98 to 2.12 Å, 2 Si at 2.54 to 2.55 Å and 2 Hf at 2.74 Å. The host's other largest moves are O by 0.31 Å and O by 0.30 Å. The largest moments, in μB, are 2.34 on V.", "nearest_atoms_Å": ["V 0.00 0.00 0.00", "O 1.93 -0.33 0.30", "O -1.93 -0.33 -0.30", "O -0.42 1.67 1.15", "O 0.42 1.67 -1.15", "O 0.39 -1.40 -1.55", "O -0.40 -1.40 1.54", "Si -1.81 -1.62 0.74", "Si 1.81 -1.63 -0.75", "Hf -1.81 1.90 -0.80", "Hf 1.80 1.90 0.80"]}, "Bader_charges_and_volumes_in_r²SCAN": "V +1.48 e and 8.4 Å³; the perfect host's Hf +2.81 e and 9.4 Å³; the perfect host's O -1.53 e and 13.1 Å³; the perfect host's Si +3.32 e and 2.8 Å³", "elastic_dipole_eV": {"r²SCAN": [20.9, 11.3, 8.9, 0.0, -2.1, 0.0], "HSE06": [20.8, 11.0, 8.8, 0.0, -2.0, 0.0], "PBEsol": [18.8, 9.8, 8.7, 0.0, -2.3, 0.0]}, "relaxation_volume_Å3": {"r²SCAN": 9.8, "HSE06": 9.9, "PBEsol": 9.2}, "relaxation_volume_with_the_Fermi_level_at_the_conduction_band_Å3": {"r²SCAN": 17.8, "HSE06": 17.8, "PBEsol": 16.5}}, "saddle": {"charge": 2, "net_spin_μB": 3, "structure_in_r²SCAN": {"point_group_within_0.04_Å": "1", "in_words": "One V lies between the sites, with 4 O at 1.96 to 2.03 Å, 1 O at 2.21 Å, 1 Si at 2.56 Å, 1 Hf at 2.60 Å and 1 Si at 2.84 Å. The host's other largest moves are Hf by 0.34 Å. The largest moments, in μB, are 2.34 on V and 0.13 on Hf.", "nearest_atoms_Å": ["V 0.00 0.00 0.00", "O -1.84 0.59 -0.33", "O 0.59 -1.80 0.55", "O 1.75 0.46 -0.89", "O 0.49 1.66 1.07", "O -0.39 -1.43 -1.64", "Si 1.84 1.79 0.11", "Hf -1.82 -1.85 0.13", "Si -1.67 1.82 -1.41"]}, "Bader_charges_and_volumes_in_r²SCAN": "V +1.49 e and 8.8 Å³", "elastic_dipole_eV": {"r²SCAN": [21.8, 21.0, 5.9, -2.6, 2.2, -2.5], "HSE06": [21.9, 21.0, 5.9, -2.6, 2.2, -2.5], "PBEsol": [19.3, 18.4, 6.1, -2.6, 1.8, -2.0]}, "relaxation_volume_Å3": {"r²SCAN": 12.2, "HSE06": 12.5, "PBEsol": 11.3}, "relaxation_volume_with_the_Fermi_level_at_the_conduction_band_Å3": {"r²SCAN": 20.1, "HSE06": 20.4, "PBEsol": 18.6}}, "hop": {"largest_moves_between_its_ends": "V by (-0.1, 0.1, -1.5) Å", "barrier_eV": {"r²SCAN": 1.05, "HSE06": 1.01, "PBEsol": 0.96}, "migration_dipole_eV": {"r²SCAN": [5.7, 4.9, -2.9, -2.6, 2.2, -2.5], "HSE06": [6.0, 5.1, -2.9, -2.6, 2.2, -2.5], "PBEsol": [5.0, 4.1, -2.6, -2.6, 1.8, -2.0]}, "migration_volume_Å3": {"r²SCAN": 2.3, "HSE06": 2.6, "PBEsol": 2.1}, "slopes_of_the_barrier": {"meV_per_%_of_biaxial_strain": {"(0 0 1)": {"r²SCAN": -124, "HSE06": -129, "PBEsol": -107}}, "meV_per_%_of_strain_under_uniaxial_stress": {"[1 0 0]": {"r²SCAN": -63, "HSE06": -66, "PBEsol": -56}, "[0 1 0]": {"r²SCAN": -55, "HSE06": -57, "PBEsol": -45}}}, "classical_rates_with_an_assumed_prefactor_of_1e13_per_s": {"at_400_°C": {"log10_of_hops_per_s": {"r²SCAN": 5.1, "HSE06": 5.4, "PBEsol": 5.8}, "factor_at_1_GPa_of_pressure": {"r²SCAN": 0.78, "HSE06": 0.76, "PBEsol": 0.8}, "range_of_the_methods_in_decades": 0.7}}}, "agreement_of_the_methods": "Each of the defect's volumes and slopes has 3 methods. Of the 8 that aren't close to zero, they agree on every sign, and their range is a median 13% of the largest size.", "series_in_r²SCAN": {"hydrostatic_pressure": {"volume_change_%": [-1.5, 0.0, 1.5], "pressure_GPa": [3.67, 0.0, -3.39], "lowest_form": {"mean_distance_from_V_to_its_6_nearest_O_Å": [2.053, 2.06, 2.066]}, "saddle": {"mean_distance_from_V_to_its_4_nearest_O_Å": [1.992, 1.997, 2.003]}, "barrier_eV": [1.098, 1.049, 0.995]}, "biaxial_strain_on_(0 0 1)": {"strain_%": [-2.0, -1.0, 0.0, 1.0, 2.0], "stress_GPa": [-9.27, -4.41, 0.0, 3.98, 7.53], "volume_change_per_unit_strain": 1.38, "lowest_form": {"mean_distance_from_V_to_its_6_nearest_O_Å": [2.042, 2.051, 2.06, 2.069, 2.079]}, "saddle": {"mean_distance_from_V_to_its_4_nearest_O_Å": [1.983, 1.99, 1.997, 2.006, 2.015]}, "barrier_eV": [1.29, 1.171, 1.049, 0.922, 0.79]}, "uniaxial_stress_along_[1 0 0]_unless_another_is_named": {"strain_%": [-1.0, 0.0, 1.0], "stress_GPa": [-4.13, 0.0, 3.83], "volume_change_per_unit_strain": 0.65, "lowest_form": {"direction": ["[0 1 0]", null, "[1 0 0]"], "mean_distance_from_V_to_its_6_nearest_O_Å": [2.055, 2.06, 2.063]}, "saddle": {"direction": ["[0 1 0]", null, "[1 0 0]"], "mean_distance_from_V_to_its_4_nearest_O_Å": [1.995, 1.997, 2.002]}, "barrier_eV": [1.151, 1.049, 1.028]}}, "run_times": ["r²SCAN relaxation and search for lower states of the perfect supercell, in the DFT code (180 atoms): 201 s on 16 vCPUs (AMD EPYC).", "r²SCAN relaxation and search for lower states, in the DFT code (181 atoms): 315 s on 16 vCPUs (AMD EPYC 9755).", "r²SCAN relaxations and searches for lower states under strain of the perfect supercell, in the DFT code, 4 runs (180 atoms): 239 to 641 s each on 16 vCPUs (AMD EPYC).", "r²SCAN relaxations and searches for lower states under strain, in the DFT code (181 atoms): 2,663 s on 16 vCPUs (AMD EPYC 9755).", "r²SCAN saddle search and search for lower states, in the DFT code (181 atoms): 2,592 s on 16 vCPUs (Intel Xeon 6975P-C).", "r²SCAN saddle searches and searches for lower states under strain, in the DFT code (181 atoms): 5,194 s on 16 vCPUs (Intel Xeon 6975P-C).", "HSE06 relaxation and search for lower states of the perfect supercell, in the DFT code (180 atoms): 38 s on one H200.", "HSE06 relaxation and search for lower states, in the DFT code (181 atoms): 38 s on one H100.", "HSE06 saddle search and search for lower states, in the DFT code (181 atoms): 53 s on one H100.", "PBEsol relaxation and search for lower states of the perfect supercell, in the DFT code (180 atoms): 111 s on 8 vCPUs (AMD EPYC).", "PBEsol relaxation and search for lower states, in the DFT code (181 atoms): 288 s on 8 vCPUs (AMD EPYC 9755).", "PBEsol saddle search and search for lower states, in the DFT code (181 atoms): 607 s on 8 vCPUs (AMD EPYC 9755)."]}